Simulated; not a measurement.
{"step": "Co(acac)2* → Co(CH3C(O)CHC(CH2)O)(acac)* + H*", "covered_by": "CH3*, 6 in the cell, or 4.0 a nm²", "abbreviations": {"acac": "acetylacetonate, C5H7O2"}, "face": "CoSi₂(111)", "about": "Part of a network of reactions for the thermal atomic layer deposition of CoSi2 on itself. The slab was cut from the crystal at rev-vdW-DF2's lattice (a = 5.349 Å), and is 10.7 Å thick, with its lowest 50% of atoms held and Si outermost. In rev-vdW-DF2 it had the lowest surface energy of 18 endings of 9 low-index faces that aren't polar, each in its smallest cell, at chemical potentials midway between those of the film's equilibria with its two neighbouring solids. In rev-vdW-DF2's tests of this slab with Cl, CO and an adatom, a finer k-mesh than the energies' moved an energy of adsorption by up to 0.02 eV (1.6%), a wider cell (where the site was the same) by 0.01 eV (1.2%), and more held layers by 0.09 eV (7.5%), where the percentages are of those energies' mean size.", "method": "Plane-wave PAW DFT in our DFT code. rev-vdW-DF2 made the structures and vibrations, from starts that learned potentials proposed, and r²SCAN+rVV10, optB88-vdW and RPBE are single points on those structures. optB88-vdW is close kin to rev-vdW-DF2, so their agreement shows little. RPBE has no dispersion, so it binds large fragments too weakly, to the slab and to each other. A star marks what is adsorbed. Energies are electronic, with no zero-point energy unless they say so. PET-MAD ran with D3 dispersion. The slab is Co48Si96, with its lowest 72 atoms held, in a cell of 1.49 nm² by 30 Å, with a dipole correction. Its k-mesh is 2×2 shifted for structures and 3×3 shifted for energies, which are extrapolated from a Gaussian smearing of 0.2 eV. Each energy had a search for lower electronic states. rev-vdW-DF2's also tested for a magnet, and the other methods have spin only where it found one. In a bond or a structure the slab's atoms are marked (s) and the layer's (l), and z is from the slab's highest atom under the layer alone. Atoms count as bonded within 1.22 times the sum of their covalent radii plus 0.1 Å, and hollows of different stacking aren't told apart. Wavenumbers are with the slab held still, so by the reduced mass the stretch of a bond to one of its atoms is too low, by up to about half where that atom is much the lighter. The layer is held still too, so the stretch of a heavy atom's bond to one of its light atoms can be several times too low. The layer's copies are spectators, and whatever the equation names is added to them. Every structure has that same count, which stay whole on the slab but are arranged anew, and its energy is taken against the layer alone, as its own search arranged it, which needn't be the lowest way. What is added can squeeze the spectators into the rest of a small cell, which can cost more than on a wide face at this coverage. Only a metal atom that is added, bare or in a complex, may bond to spectators, and not if one of its ligands is their like. Any other bond to one counts as another species, and so as another step. Whether such a layer would form, or last at a process's temperature, isn't tested here. Each reactant and product is at its lowest found, in a cell of its own with the whole layer. But Co(acac)2* was sought by landing the free molecule, so a lower form may lie behind a barrier. A path may pass through such a form, and the values still count from the given one.", "the_layer_alone_in_rev-vdW-DF2": {"copies_by_their_bonds": {"C to 1 Si": 6}}, "search": "The learned potential PET-MAD began 18 scans and 40 guesses with the bonds half made, tried tops in 64 further arrangements of the spectators, and refined the lowest. DFT tried 3 of its lowest paths, and a lower one may exist. Moves between sites, of the spectators too, are taken to be faster than the step.", "known_errors": ["Against 15 barriers of small molecules on Ru, Rh, Ir and NiAl, derived from measurements (three are those of functionals that match molecular beams, one of them RPBE), the mean absolute error was 0.41 eV (46% of the mean size) in rev-vdW-DF2, 0.50 (55%) in r²SCAN+rVV10, 0.35 (39%) in optB88-vdW and 0.16 (18%) in RPBE. On average rev-vdW-DF2 put the 7 from the gas 0.56 eV (77%) too low, the 5 splittings on the surface 0.29 eV (31%) too low and the 3 recombinations 0.28 eV (22%) too high. In rev-vdW-DF2, 29 differences between them of over 0.2 eV (0.87 on average) were 58% off, and 86% had the right sign. So rev-vdW-DF2 missed our pass mark (0.2 eV and 25%, with differences under 50% off and 85% right in sign). RPBE met it. Trends between faces are barely tested. No measured case had a halogen, a precursor or a large ligand, or was on Mo or a silicide.", "In all 26 whole reactions that were checked against tabulated enthalpies (of metal halides, carbonyls and RuO₄), all four methods put the way from the gaseous precursor to the film too far uphill, by a mean 1.6 to 1.9 eV a molecule (47% to 57% of the mean size). Their spread doesn't show this error, and how it's shared among the steps is unknown.", "That check is of clean faces. Among spectators only two values were checked, water's binding among O on Ru and CO's barrier to burning among O on Rh (with 0.44 of a layer, against the measured 0.5), and the mean absolute error was 0.18 eV (20% of the mean size) in rev-vdW-DF2, 0.33 (37%) in r²SCAN+rVV10, 0.18 (21%) in optB88-vdW and 0.27 (30%) in RPBE. These are too few for a pass.", "A lower arrangement may exist. A fragment that is no step's reactant has seldom had such a start.", "Of 161 random states and tops on covered faces, a search twice as long from another seed found one lower by over 0.1 eV for 29 (18%), by 1.12 eV at most, and only a higher one for 25. It found one for 1 of the 2 that had none.", "In 14 random cases with no spin in the narrower cells, VASP's r²SCAN+rVV10 gave the saddles' heights over their two ends within 0.008 eV of this program's on average (1.0% of their mean size), and 0.04 eV at worst."], "outcome": "The top is a saddle that was converged on DFT's forces, with a negative curvature along its mode. DFT relaxations from its two sides gave the structures before and after it. Those could stop at 0.05 eV/Å, so either may be a shelf and no true minimum.", "top_above_the_reactants_eV": {"covered": {"rev-vdW-DF2": 0.71, "r²SCAN+rVV10": 1.28, "optB88-vdW": 0.69, "RPBE": 0.73, "range": "0.59 eV, 69% of their mean size (0.59 eV without RPBE)"}, "clean": {"rev-vdW-DF2": 0.48, "r²SCAN+rVV10": 0.68, "optB88-vdW": 0.41, "RPBE": 0.36}}, "top_above_the_free_molecule_eV": {"covered": {"rev-vdW-DF2": -1.07, "r²SCAN+rVV10": -1.28, "optB88-vdW": -1.03, "RPBE": 1.91, "range": "3.19 eV, 241% of their mean size (0.25 eV without RPBE)", "signs": "differ, but only by RPBE's"}, "clean": {"rev-vdW-DF2": -1.5, "r²SCAN+rVV10": -1.49, "optB88-vdW": -1.58, "RPBE": 1.04}}, "rise_of_the_top_from_the_clean_face_eV": {"rev-vdW-DF2": 0.43, "r²SCAN+rVV10": 0.2, "optB88-vdW": 0.55, "RPBE": 0.87, "range": "0.67 eV, 131% of their mean size (0.35 eV without RPBE)", "signs": "agree"}, "entrance": "PET-MAD pressed the molecule through the layer onto the slab and lifted it off in several ways, and DFT relaxed only the highest point of the lowest one or two, with the height of its centre held and springs that keep its bonds from stretching far, which can raise it. A point whose layer then moved by over 0.8 Å is passed over, so the easiest way in may be lower. It lay 3.4 Å from the slab, and at -0.63 eV against the free molecule in rev-vdW-DF2. So no clear barrier over the gas was seen, but the potential may hide one further in. The layer moved by up to 0.5 Å in that relaxation, so a point further in may lie higher.", "rates": {"about": "By transition-state theory, at kT/h over the highest in free energy of the top and the two sides, with no tunnelling, diffusion or count of equivalent paths. Where two fragments meet, a constant is per site, and is to be multiplied by both coverages. The adsorbate's atoms vibrate harmonically on a rigid slab, with imaginary modes and those under 50 cm⁻¹ raised to that, which understates the entropy of what is loosely bound. They leave out the layer's own vibrations and the entropy of its arrangements. The products apart have no energy here, so no rise to them is counted.", "°C": [200, 300, 400], "forward": {"rev-vdW-DF2_zero_point_change_to_the_top_eV": -0.09, "rev-vdW-DF2_prefactor_over_the_top_at_300_°C_per_s": "4.0e+13", "log10_rate_constant_per_s": {"rev-vdW-DF2": [7.0, 8.2, 9.0], "r²SCAN+rVV10": [0.9, 3.2, 4.8], "optB88-vdW": [7.2, 8.4, 9.2], "RPBE": [6.8, 8.0, 8.9], "range": [6.3, 5.2, 4.4], "range_without_RPBE": [6.3, 5.2, 4.4]}}, "from_the_gas": {"about": "Of an ideal gas that is trapped at every collision, and then either leaves or takes this step, on 15 sites a nm². It assumes a free way to where the path begins, which may be a ready hole in the layer, so the real chance may be orders of magnitude lower.", "collisions_per_site_and_s_at_10_Pa": [5000.0, 4600.0, 4200.0], "log10_chance_per_collision_if_the_way_in_is_free": {"rev-vdW-DF2": [0.0, 0.0, 0.0], "r²SCAN+rVV10": [0.0, 0.0, 0.0], "optB88-vdW": [0.0, 0.0, 0.0], "RPBE": [-26.0, -22.6, -20.2], "range": [26.0, 22.6, 20.2], "range_without_RPBE": [0.0, 0.0, 0.0]}}}, "in_rev-vdW-DF2": {"apart": {"Co(acac)2*": "Co to 1 Co and 2 Si; C to 1 Co and 1 Si; O to 1 Si (×3); C to 1 Si"}, "along_the_path": {"before": {"eV_against_the_top_on_the_structures_mesh": -0.41, "parting_C2–H3_Å": 1.11, "bonded": "Co to 1 Co and 1 Si; O to 1 Si (×2)"}, "top": {"eV_against_the_top_on_the_structures_mesh": 0.0, "parting_C2–H3_Å": 1.54, "bonded": "Co to 1 Co and 1 Si; H to 1 Co; O to 1 Si (×2)"}, "after": {"eV_against_the_top_on_the_structures_mesh": -0.38, "parting_C2–H3_Å": 2.71, "bonded": "Co to 1 Co and 1 Si; H to 1 Co; O to 1 Si (×2)"}}, "at_the_top": {"bonds_to_the_slab_Å": {"Co1–Si(s)": [2.22], "Co1–Co(s)": [2.69], "H3–Co(s)": [1.7], "O7–Si(s)": [1.8], "O15–Si(s)": [1.73]}, "own_bonds_Å": {"C2–C6": 1.39, "Co1–O7": 1.99, "C6–O7": 1.37, "C6–C8": 1.42, "C8–C10": 1.38, "C10–C11": 1.5, "C10–O15": 1.33, "C16–C20": 1.5, "Co1–O21": 1.85, "C20–O21": 1.29, "C20–C22": 1.4, "C22–C24": 1.4, "C24–C25": 1.5, "Co1–O29": 1.86, "C24–O29": 1.28}, "bader_charge_e": -1.46, "bader_charges_e": {"Co1": 0.62, "C2": -0.06, "C6": 0.51, "O7": -1.29, "C8": -0.03, "C10": 0.6, "C11": 0.04, "O15": -1.37, "C16": 0.01, "C20": 0.7, "O21": -1.08, "C22": -0.05, "C24": 0.73, "C25": 0.02, "O29": -1.08}, "work_function_eV": {"the_layer_alone": 4.39, "with_it": 3.54}, "wavenumbers_cm-1": "833i 42 47 65 73 82 93 101 106 127 134 152 157 174 182 194 204 225 235 266 270 286 300 342 360 403 425 459 490 511 525 550 566 619 628 643 674 693 764 772 826 896 934 940 940 958 997 998 1004 1006 1010 1016 1033 1075 1161 1173 1274 1292 1323 1341 1345 1355 1371 1378 1408 1413 1416 1420 1428 1434 1494 1505 1513 1561 2933 2934 2948 2984 3001 3005 3039 3044 3046 3047 3075 3110 3136", "to_the_nearest_spectators_Å": ["H12–H(l) 2.00", "H5–H(l) 2.20", "H5–H(l) 2.25"], "structure_Å": "Co1 0.00 0.00 1.52; C2 3.20 2.44 2.57; H3 3.82 2.38 1.16; H4 4.04 2.44 3.27; H5 2.73 3.41 2.39; C6 2.41 1.31 2.48; O7 1.45 1.37 1.50; C8 2.66 0.09 3.17; H9 3.11 0.24 4.16; C10 2.36 -1.23 2.90; C11 2.38 -2.24 4.01; H12 2.93 -3.15 3.73; H13 1.34 -2.55 4.22; H14 2.80 -1.82 4.93; O15 2.00 -1.77 1.73; C16 -2.01 -3.20 3.20; H17 -2.68 -3.31 4.07; H18 -1.13 -3.85 3.35; H19 -2.53 -3.57 2.30; C20 -1.58 -1.78 3.00; O21 -0.83 -1.59 1.96; C22 -1.96 -0.79 3.91; H23 -2.64 -1.07 4.71; C24 -1.42 0.50 3.91; C25 -1.83 1.52 4.94; H26 -2.46 1.08 5.72; H27 -0.94 1.97 5.39; H28 -2.39 2.33 4.44; O29 -0.55 0.91 3.06; Co(s) 0.75 0.15 -1.05; Si(s) -1.45 0.26 -0.13; Co(s) 4.02 2.20 -0.51; Si(s) 1.76 2.07 -0.12; Si(s) 1.82 -1.62 0.01; H(l) 4.22 -3.16 2.20; H(l) 4.51 4.71 2.44; H(l) 2.74 5.65 2.27"}}, "notes": ["Each method takes the free molecule at its own lowest spin, with 1 unpaired electron in rev-vdW-DF2, but 3 in r²SCAN+rVV10. On the surface they all began from rev-vdW-DF2's spin, so one that favours another may bind it too weakly, by up to several tenths of an eV.", "Co(acac)2* is bound differently on the clean face (Co to 1 Si; C to 1 Si (×2); O to 1 Co and 1 Si), so the two faces' values are of unlike states.", "The two faces' tops are bound in unlike ways, so their difference includes a change of path.", "In RPBE the reactant lies above the free molecule at this structure, so barriers and rates from that state mean little there."], "doubts": ["Some of these results are doubtful; see the notes after them."], "notes_on_the_results": {"doubts": ["Co(acac)2*, with the layer, moves an atom of the slab by about 0.92 Å, so it doesn't simply lie on the face as that was cut.", "The top, with the layer, moves an atom of the slab by about 0.89 Å, so it doesn't simply lie on the face as that was cut."]}, "run_times": ["a search for a fragment's layers with the learned potential PET-MAD (224 atoms): 6,232 s on 16 vCPUs (AMD EPYC).", "anneals by molecular dynamics, and relaxations with a learned potential, and not DFT (168 atoms): 100 s on one shared H100.", "relaxations with a learned potential, and not DFT (168 atoms): 1 s on one shared H100.", "rev-vdW-DF2 relaxation of a slab in our DFT code, 5 runs (168 atoms): 196 to 982 s each on 16 vCPUs (AMD EPYC, Intel Xeon).", "rev-vdW-DF2 single point on a slab in our DFT code, with a search for lower electronic states, 4 runs (168 to 197 atoms): 64 to 1,298 s each on 16 vCPUs (AMD EPYC, Intel Xeon).", "a search for a fragment's poses with the learned potential PET-MAD (173 atoms): 4,195 s on 16 vCPUs (AMD EPYC).", "a search for a step's saddles with the learned potential PET-MAD, 2 runs (173 to 197 atoms): 2,762 to 3,402 s each on 16 vCPUs (AMD EPYC).", "a search for a fragment's poses among spectators with the learned potential PET-MAD (197 atoms): 3,134 s on 16 vCPUs (AMD EPYC).", "rev-vdW-DF2 search for a saddle and its ends in our DFT code, with the learned potential PET-MAD choosing the steps (197 atoms): 3,452 s on 16 vCPUs (Intel Xeon).", "r²SCAN+rVV10 single point on a slab in our DFT code, with a search for lower electronic states, 2 runs (168 to 197 atoms): 525 to 693 s each on 16 vCPUs (Intel Xeon).", "optB88-vdW single point on a slab in our DFT code, with a search for lower electronic states, 2 runs (168 to 197 atoms): 92 to 184 s each on 16 vCPUs (AMD EPYC, Intel Xeon).", "RPBE single point on a slab in our DFT code, with a search for lower electronic states, 2 runs (168 to 197 atoms): 70 to 131 s each on 16 vCPUs (AMD EPYC, Intel Xeon).", "rev-vdW-DF2 force constants of an adsorbate by finite differences in our DFT code, 5 runs (197 atoms): 1,223 to 3,879 s each on 16 vCPUs (Intel Xeon)."]}